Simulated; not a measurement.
{"formula": "PuMg2Bi2", "space_group": "P-3m1", "property": "relaxed structure and formation energy", "method": {"name": "r²SCAN+rVV10", "program": "dft", "known_error": "On compounds of Pa to Cm in our tests, with or without rVV10, it missed over 50 measured formation enthalpies by 0.07 to 0.08 eV per atom and 147 volumes by 2.2% on average."}, "notes": ["A learned potential took the relaxation's first steps, and DFT finished it. No distortion of lower symmetry was looked for, except any that an order of spins or orbitals brings, so the crystal may be unstable against one.", "The values with spin–orbit coupling rest on a further run, with no atom moved and the spins started along c. All the others leave it out. With Pa to Cm we haven't tested the coupling's effect on the formation energy against measurement, and it can differ much between functionals and between programs.", "The hull is built from a list of measured and predicted phases of these elements, in the same method. Most of those were relaxed by a learned potential and then loosely by DFT, which in a few left the potential's cell as it was.", "In our tests the cohesive energies of Th to Cm missed by up to 1 eV per atom.", "Without spin–orbit coupling, which lowers free atoms of Tl, Pb, Bi and Po, the cohesive energy is too high.", "The density takes Pu's mass number as 244.", "The states at the Fermi level are averaged over about 0.1 eV.", "Our list of phases has no other structure of this formula, so none was compared.", "A partly filled 5f shell has several states in r²SCAN, and a calculation can end in one that is up to 0.1 eV per atom above the lowest, with another gap and another ranking of the magnetic orders. In our tests, r²SCAN's volumes for metals with moments on plutonium ran from 6% too small to 10% too large.", "The moments on plutonium are the spins alone, without the orbital moment, which opposes the spin and is usually as large or larger. The real moments on plutonium, and their order, may be quite different, and in many such metals they vanish. With five 5f electrons plutonium's real moment is about 1 μB at most, and with six it is zero, so a larger spin here doesn't mean a larger real moment.", "Plutonium has no stable isotope, so this crystal is radioactive.", "DFT can miss strong correlation in the 5f bands of plutonium, so the real states at the Fermi level may be quite different.", "r²SCAN+rVV10 can give a metal moments that are too large, or that the real one lacks, and can choose the wrong order."], "structure": {"cell": {"a": 4.758, "c": 7.612}, "sites": [["Pu", "1a", 0, 0, 0], ["Mg", "2d", "1/3", "2/3", 0.3663], ["Bi", "2d", "1/3", "2/3", 0.7567]], "relaxed_in": "r²SCAN+rVV10", "before_relaxation": {"source": "a calculated one from the Open Quantum Materials Database", "space_group": "P-3m1", "cell": {"a": 4.806, "c": 7.55}, "sites": [["Pu", "1a", 0, 0, 0], ["Mg", "2d", "1/3", "2/3", 0.3632], ["Bi", "2d", "1/3", "2/3", 0.7623]]}}, "values": {"formation_energy_eV_per_atom": -0.492, "energy_above_hull_meV_per_atom": 0, "cohesive_energy_eV_per_atom": 2.98, "band_gap_eV": 0.0, "states_at_fermi_level_per_eV_per_atom": 0.37, "unenhanced_sommerfeld_coefficient_mJ_per_K2_per_mol_of_atoms": 0.86, "density_g_per_cm3": 7.91, "volume_Å3_per_atom": 29.85, "magnetic_order": "ferromagnetic", "kind_of_order_is_decided_in_this_method": true, "net_moment_μB_per_formula_unit": 6.0, "formation_energy_with_spin_orbit_eV_per_atom": -0.425, "band_gap_with_spin_orbit_eV": 0.0, "states_at_fermi_level_with_spin_orbit_per_eV_per_atom": 0.49, "dimensions_of_bonding": 3, "is_polar": false, "nearest_neighbours_Å": {"Mg–Bi": 2.9, "Pu–Bi": 3.31}, "neighbours": {"Pu": "6 Bi at 3.31 Å and 6 Mg at 3.91 Å", "Mg": "4 Bi (3 at 2.90 and 1 at 2.97 Å), 3 Mg at 3.42 Å and 3 Pu at 3.91 Å", "Bi": "4 Mg (3 at 2.90 and 1 at 2.97 Å) and 3 Pu at 3.31 Å"}, "lowest_mixture_of_other_formulas": [{"formula": "Mg3Bi2", "space_group": "P-3m1", "share_of_atoms": 0.625, "formation_energy_eV_per_atom": -0.31, "structure_is_from": "the Materials Project"}, {"formula": "Pu4Bi3", "space_group": "I-43d", "share_of_atoms": 0.35, "formation_energy_eV_per_atom": -0.733, "structure_is_from": "the Materials Project"}, {"formula": "Mg", "share_of_atoms": 0.025}], "energy_above_that_mixture_meV_per_atom": -41}, "notes_on_the_results": {"notes": ["The formation energy is relative to distorted δ-Pu (not its usual form, antiferromagnetic in r²SCAN+rVV10, unlike the real metal), hcp Mg and rhombohedral Bi."]}, "run_times": {"relaxation_and_ground_state": ["The learned potential PET-OMat, first guess at the structure, which DFT may not use (5 atoms): 7 s on 4 vCPUs (AMD EPYC).", "r²SCAN+rVV10 single point, 4 runs (5 atoms, spin-polarised): from 39 s (320 k-points, light settings) to 58 s (75 k-points) on 4 vCPUs (Intel Xeon), summing to 3.2 min.", "r²SCAN+rVV10 single point, 7 runs (spin-polarised): from 10 s (10 atoms, 192 k-points, light settings) to 2.0 min (20 atoms, 80 k-points, light settings) on 16 vCPUs (Intel Xeon), summing to 5.2 min.", "r²SCAN+rVV10 relaxation (5 atoms, 288 k-points, spin-polarised, 5 steps): 44 s on 16 vCPUs (Intel Xeon).", "r²SCAN+rVV10 single point with band energies, 2 runs (5 atoms, 864 k-points, spin-polarised): 17 s (bands at 190 k-points) and 38 s (bands at 9 k-points) on 16 vCPUs.", "r²SCAN+rVV10 single point with density of states (5 atoms, 144 k-points, 1,152-point k-mesh for the density of states, spin-polarised): 22 s on 16 vCPUs (Intel Xeon).", "r²SCAN+rVV10+SOC single point with density of states (5 atoms, 144 k-points, 1,152-point k-mesh for the density of states): 79 s on 16 vCPUs (Intel Xeon).", "Together these used 2.5 vCPU-hours."]}}